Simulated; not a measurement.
{"formula": "MgZnO2", "space_group": "P3m1", "property": "point defect", "of": {"defect": "Zn on Mg's site"}, "method": {"name": "r²SCAN supercell at one k-point, searched from several starting structures in PBEsol, corrected for its size, and set against HSE06's band edges", "program": "VASP 6.6.1, with our DFT code for the band edges and the permittivity, and pydefect 0.10.1 for the correction", "known_error": "This sort of defect wasn't checked systematically, but donors' levels deeper than 0.1 eV were 0.4 eV from measured ones on average, and anion vacancies' 0.6 eV; formation energies were 0.5 eV off for Schottky and Frenkel pairs, nearly all in halides, and a like calculation of neutral oxygen vacancies was 0.8 eV off."}, "notes": ["Charges from +2 to −2 were calculated, in a supercell of 72 atoms whose images lie 9.8 Å apart. There, at one mean-value k-point, away from Γ, VASP relaxed 15 defect structures with PBEsol, and then, with r²SCAN, the best at each charge that the defect held. A relaxation stops, often at its first step in the second functional, once it is predicted to gain under 4 meV more in the first or 8 meV in the second, and that gain is counted. One that runs out of steps may have up to 50 meV left. The size correction (after Kumagai and Oba) uses a static permittivity of 7.0 to 7.5 by axis.", "An electron that might trap itself beside it wasn't sought. Only the nearest neighbours are listed, so longer bonds may be left out. HSE06 often makes so wide a gap too narrow, by a few tenths of an eV or, in the widest, by over 2 eV, so levels may lie further from one edge or both than is given, and one just inside the true gap may be missed. The edges' error also passes into the formation energies of charged states, and of those with a shallow or localised carrier.", "The remaining notes are on the crystal's structure and ground state.", "The gap of an oxide of Zn, Cd, In or tetravalent Sn in r²SCAN is often half the real one."], "caution": "Some of these results are doubtful; see the notes after them.", "structure": {"cell": {"a": 3.261, "c": 5.128}, "sites": [["Mg", "1a", 0, 0, 0], ["Zn", "1b", "1/3", "2/3", 0.4939], ["O", "1a", 0, 0, 0.6131], ["O", "1b", "1/3", "2/3", 0.1078]], "relaxed_in": "r²SCAN", "starting_structure": "a calculated one from the Materials Project"}, "values": {"host_band_gap_eV": 3.54, "stable_charges": [0], "transition_levels": [], "formation_energy_with_fermi_level_at_valence_band_top_eV": {"0": -0.13}, "formation_energy_with_fermi_level_in_mid_gap_eV": -0.13, "growth_for_these_energies": {"favours_the_defect": "most", "chemical_potentials_from_elements_at_0_K_eV": {"Zn": 0.0, "Mg": -2.67}, "in_equilibrium_with": ["the phases into which the crystal would decompose, in its place", "solid ZnO from the Materials Project"]}}, "ground_state": {"method": "r²SCAN", "program": "our DFT code", "energy_above_hull_meV_per_atom": 53, "magnetic_order": "none"}, "notes_on_the_results": {"notes": ["Its formation energy is below zero at every Fermi level, so either the crystal takes up this defect in bulk, or a competing phase that would limit it isn't listed.", "Aligned by the mean electrostatic potential, HSE06's valence-band top lies 0.92 eV below r²SCAN's, and its conduction-band bottom 0.30 eV above r²SCAN's, whose gap is 2.31 eV with the supercell's settings. Unless it is said below, a deep level stays put while those edges move, so its depth changes by that edge's shift.", "The defect is neutral at every Fermi level, with no level in the gap.", "At a charge of 0, it has 4 O at 1.98 Å, where Mg had 4 O at 1.97 Å.", "These energies put the crystal 53 meV per atom above its competing phases of other formulas, so it is taken as level with them, which narrows the chemical potentials' range or fixes them.", "With the Fermi level at the valence-band top, the formation energy is 2.43 eV at a charge of +2. By these runs that charge is never stable, and in a larger cell the defect may not keep it.", "O₂ is taken as no richer than at 1000 K and 1 bar, and all else is at 0 K. No growth is in equilibrium with so unstable a crystal. Its own atoms' chemical potentials are on average 0.05 eV higher than those that are used, and one element's may be several times that, which would shift the formation energies, but not the levels.", "Another form of this crystal is 3 meV per atom lower, so this one may be unstable to a distortion that this supercell can't hold."]}, "run_times": {"this_property": ["Our DFT code, r²SCAN single point (4 atoms, 240 k-points): 5 s on 4 vCPUs (AMD EPYC).", "Our DFT code, HSE06 single point (4 atoms, 240 k-points): 8 s on 16 vCPUs (AMD EPYC).", "Our DFT code, r²SCAN single point with band energies (4 atoms, 450 k-points, bands at 4 k-points): 6 s on 4 vCPUs (AMD EPYC).", "Our DFT code, r²SCAN DFPT Γ-point phonons, permittivity and Born charges with their ground state (4 atoms, 384 k-points, further k-points of its own for the field's response): 30 s on 4 vCPUs (Intel Xeon Platinum 8488C).", "pydefect, finite-size charge corrections, 18 runs: 1 to 3 s each on 4 vCPUs, summing to 36 s.", "Its runs, timed or not, include those on the perfect crystal, and any on an element, but not those behind its hull of competing phases."]}}